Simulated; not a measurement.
{"formula": "BaBi2Nb2O9", "space_group": "Cmc2_1", "property": "lattice thermal conductivity", "of": {"temperature_K": 600}, "method": {"name": "the phonons' Boltzmann equation with three-phonon, four-phonon and isotope scattering, and wave-like tunnelling between branches, on forces from r²SCAN", "program": "The DFT code, phono3py 4.13 and FourPhonon 1.3, with our own scripts for the force constants", "known_error": "In our tests near 300 K, some in PBEsol, crystals that were too anharmonic for this method or had imaginary modes came out at 0.3 to 4 times the measured value."}, "notes": ["The crystal is taken as perfectly ordered, and any mixing of its elements on one kind of site, as in a solid solution, would usually lower the conductivity, and greatly if their masses differ widely.", "An element's sites are numbered in the order in which the structure lists them.", "Wavevectors q are in the reciprocal axes of the conventional cell.", "The vibrations are calculated without spin–orbit coupling, which can shift them with such heavy atoms."], "caution": "Some of these results are doubtful; see the notes after them.", "structure": {"cell": {"a": 25.064, "b": 5.643, "c": 5.69}, "sites": [["Ba", "4a", 0, 0.2496, 0], ["Bi", "8b", 0.2008, 0.2566, 0.1121], ["Nb", "8b", 0.0857, 0.2504, 0.5134], ["O", "4a", 0, 0.2464, 0.4849], ["O", "8b", 0.0783, 0.4992, 0.7362], ["O", "8b", 0.0802, 0.0008, 0.2351], ["O", "8b", 0.1596, 0.2608, 0.4707], ["O", "8b", 0.2498, 0.0048, 0.2986]], "relaxed_in": "r²SCAN", "starting_structure": "a calculated one from the Alexandria database"}, "values": {"conductivity_W_per_m_K": null}, "ground_state": {"method": "r²SCAN", "program": "dft", "energy_above_hull_meV_per_atom": 0, "magnetic_order": "none"}, "notes_on_the_results": {"notes": ["The conductivity isn't settled, since at 600 K the calculated widths of its phonons are on average 16.0% of their frequencies, counting none as over 100%, and we trust this perturbation theory only up to 8%. The fitted force constants give no imaginary phonon.", "The solution itself came to 1.26 W/(m K), as a mean over directions. That and the figures below may be far off, and count as no values. In our tests, crystals that were too anharmonic mostly came out at 0.4 to 0.9 times their measured conductivities, but CuI at 4 times. The force constants were fitted to the forces in 70 randomly displaced supercells, with Born charges found by perturbation theory with r²SCAN.", "By direction, the solution came to 1.05 W/(m K) along a, 1.36 along b and 1.38 along c.", "The heat capacity is 2.71 MJ/(m³ K). In displacements as large as classical thermal motion's, the cubic forces are 21% of the harmonic ones. The strongest bonds set that figure, which says little of a loosely held atom. Over all the modes, most of which carry little heat, the phonons' widths are on average 16.0% of their frequencies. Four-phonon collisions make 25% of the scattering of those that carry the heat.", "Half of the heat is carried by phonons below 136 cm⁻¹, and nine tenths below 567, in a spectrum that reaches 875. Half is carried by free paths of over 0.57 nm, in modes that hold 8.1% of the heat capacity. Half is carried by phonons that are faster than 2.0 km/s, and half by those that live longer than 0.33 ps. These medians follow whichever modes still carry the heat, so more scattering can raise them.", "By frequency, in steps of 100 cm⁻¹ from zero, the shares of the heat are 45, 15, 11, 12, 4, 6 and 3%, with 4% above 700. By branch, counted from the lowest at each wavevector, the first 6 carry 8, 7, 8, 3, 5 and 4%, and the other 78 together 65%.", "These are the 8 modes with the largest shares of the heat on this mesh of 210 wavevectors, each with its number of equivalent wavevectors, its frequency, speed and lifetime, and their joint share: branch 2 at q = (1/3, 0, 0), ×2, 12 cm⁻¹, 3.1 km/s, 26 ps, 4.0%; branch 3 at q = (1/3, 0, 0), ×2, 16 cm⁻¹, 3.1 km/s, 20 ps, 3.3%; branch 1 at q = (1/3, 0, 0), ×2, 11 cm⁻¹, 2.3 km/s, 27 ps, 2.3%; branch 3 at q = (0, 1/7, 1/5), ×4, 37 cm⁻¹, 2.1 km/s, 3.6 ps, 1.3%; branch 1 at q = (1/3, 1/7, 0), ×4, 22 cm⁻¹, 2.2 km/s, 3.1 ps, 1.1%; branch 5 at q = (0, 1/7, 0), ×2, 37 cm⁻¹, 3.1 km/s, 2.6 ps, 1.1%; branch 1 at q = (1/3, 0, 1/5), ×4, 23 cm⁻¹, 1.3 km/s, 4.8 ps, 0.8%; branch 6 at q = (1/3, 0, 1/5), ×4, 52 cm⁻¹, 2.7 km/s, 2.2 ps, 0.8%. The modes nearest Γ also stand for the longer waves that the mesh misses, so their shares, and those of the lowest frequencies, depend on the mesh. The four-phonon rates are sampled at random, so the lifetime and share of a mode that is scattered mostly that way can be far off.", "It would be 16% higher without four-phonon scattering, the same with one isotope of each element, and the same by relaxation times, which treat every collision as resisting the flow. Tunnelling between modes gives 66% of it, or 0.83 W/(m K), which is left out of the shares of the heat above. In grains of 100 nm, whose walls scatter every phonon, it is 1.24 W/(m K), or 98% as much. That includes 0.83 W/(m K) of tunnelling, which was calculated again with the walls' scattering added to the modes' widths. Of the heat in those grains, tunnelling aside, half is carried below 149 cm⁻¹ and nine tenths below 569, and the lowest three branches carry 21%. With tunnelling, the conductivity within such a grain is 1.01 W/(m K) along a, 1.35 along b and 1.38 along c. Tunnelling isn't calculated again for the mean values without four-phonon scattering and with one isotope of each element, but is held at 0.83 W/(m K).", "By the fitted force constants, the lowest optical mode at Γ is 21 cm⁻¹, moving the atoms mostly along b, with 77% of its kinetic energy on Bi and 23% on O (15% on O4); and the lowest mode of the waves that double the cell, at the zone-boundary point q = (1, 0, 0), is 24 cm⁻¹, moving the atoms mostly along b, with 94% of its kinetic energy on Bi. Under 40 cm⁻¹ the fit can be off by tens of cm⁻¹, and can hide a weak instability. A mode can be low because its atoms are heavy, so these shares needn't show which atom is held most loosely.", "At 600 K its phonons are strongly damped. Heat then also shifts their frequencies, which is left out, and can change the value by a third or more.", "In its harmonic spectrum, by frozen waves, a mode at Γ or on the zone's boundary is too soft, beside the calculation's noise, to be sure of its frequency or that it's real.", "The remaining notes are on the crystal's structure and ground state.", "Without spin–orbit coupling, a wide gap in r²SCAN of an oxide of Bi is typically within about 10% of the measured edge of absorption."]}, "run_times": {"this_property": ["Drawing of randomly displaced supercells: 3 s on 4 vCPUs (Intel Xeon).", "r²SCAN single point, 68 runs: from 6 s (84 atoms, 3 k-points) to 86 s (140 atoms, 6 k-points) on 16 vCPUs, summing to 29 min.", "r²SCAN single point, 6 runs (84 atoms, 2 k-points): 38 to 49 s each on 4 vCPUs (Intel Xeon), summing to 4.4 min.", "r²SCAN DFPT permittivity and Born charges with their ground state (28 atoms, 48 k-points, further k-points of its own for the field's response): 70 s on 16 vCPUs (Intel Xeon).", "phono3py and FourPhonon, phonon Boltzmann transport with three-phonon scattering and randomly sampled four-phonon processes, after a fit of force constants to given forces (28 atoms, 210 three-phonon q-points): 7.8 min on 16 vCPUs (Intel Xeon).", "Together these used 11 vCPU-hours."]}}